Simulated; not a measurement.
{"formula": "NbMnP2", "space_group": "Pnma", "property": "magnetic ground state among collinear orders", "method": {"name": "r²SCAN", "program": "dft", "known_error": "On metals of V to Ni other than oxides and halides in our tests, it told rightly whether a magnet has a net moment or is an antiferromagnet in 82 of 96, made strong magnets' net moments 14% too large on average, and gave moments to 13 of 22 that have no magnetic order. Its competing phases and elements may have used any of our builds. Put on one zero, their energies agreed within 0.13 meV per atom in nine of ten, but about one magnetic run in fifty ended in another state."}, "notes": ["The moments are spins alone, and a site's is that within a sphere whose radius is about 0.4 of its atom's shortest bond.", "A label such as P1 counts that element's sites, in the structure's order.", "Plain r²SCAN's moments in the antiferromagnetic metals that we tested were about right where the measured ones are large, but 1 to 2 μB too high where those are about 2 μB or less. Plain r²SCAN also gives moments, small or large, to many metals that have no magnetic order."], "caution": "Some of these results are doubtful; see the notes after them.", "values": {"magnetic_order": "antiferromagnetic", "kind_of_order_is_decided_in_this_method": true, "net_moment_μB_per_formula_unit": 0.0, "site_moments_μB": {"Nb": [0.05, -0.05], "Mn": [2.86, -2.86], "P1": [0.04, -0.04]}, "list_of_orders": [{"order": "parallel spins", "energy_meV_per_magnetic_atom": 0}, {"order": "spins opposed in none of the Mn–Mn pairs at 2.66 Å and half at 4.96 Å", "energy_meV_per_magnetic_atom": 18.1}, {"order": "the ground state's order (spins opposed in all of the Mn–Mn pairs at 2.66 Å and none at 4.96 Å)", "energy_meV_per_magnetic_atom": 46}, {"order": "spins opposed in none of the Mn–Mn pairs at 2.66 Å and all at 4.96 Å", "energy_meV_per_magnetic_atom": 48}]}, "structure": {"cell": {"a": 5.645, "b": 3.37, "c": 12.329}, "sites": [["Nb", "4c", -0.0013, 0.25, 0.1685], ["Mn", "4c", 0.009, 0.25, 0.4102], ["P", "4c", 0.1632, 0.25, 0.6965], ["P", "4c", 0.2045, 0.25, 0.961]], "relaxed_in": "r²SCAN", "starting_structure": "a calculated one from the Alexandria database"}, "ground_state": {"method": "r²SCAN", "program": "dft", "energy_above_hull_meV_per_atom": 42}, "notes_on_the_results": {"notes": ["By their coarse meshes of k-points, the list's energies can be several meV off.", "Spins are opposed in all of the Mn–Mn pairs at 2.78 Å and in none at 3.37 Å. The spins form (001) layers 2.2 to 4.0 Å apart, two up and two down.", "This is the lowest state found from 16 collinear starts. The list's distances and energies, per Mn, are from rougher runs with fewer k-points, on the structure relaxed from parallel spins. With the two compared states relaxed and with the full k-points, this state lies 12.0 meV per Mn below parallel spins. The list leaves out further states, from +66 up.", "This order ends lower than in the list, after a relaxation that strains the crystal by up to 1.4% and shifts atoms by up to 0.09 Å."]}}